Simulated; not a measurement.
{"formula": "Fe7Al12", "space_group": "P-1", "property": "surface energy and work function", "of": {"face": "(1 0 -1)", "termination": "Al, with Al at 0.29 Å, FeAl2 at 0.39 Å, Al at 0.99 Å, Fe5Al2 at 1.67 Å, Al at 2.35 Å, FeAl2 at 2.95 Å, Al at 3.05 Å, Al at 3.34 Å, Al at 3.64 Å and FeAl3 at 4.00 Å beneath it as cut"}, "method": {"name": "r²SCAN on a slab", "program": "dft", "known_error": "In our r²SCAN tests on four faces of Fe and Ni, work functions were 0.25 to 1.0 eV too low, and Fe's mean surface energy matched measurement; other magnets' are untested."}, "notes": ["The slab was started in the crystal's magnetic order, and no other was tried at the face.", "The surface stress is rough: in our test on one face of a metal, it went from 0.8 to 1.9 N/m with the mesh and the thickness.", "The moments are sizes, for each element's outermost atoms, however deep those lie. Each is within a sphere whose radius is about 0.4 of its atom's shortest bond, so a change in that bond at the face changes the value by that alone.", "The cut breaks 29.7 Al–Al (2.56 to 2.90 Å), 25.4 Fe–Al (2.47 to 3.08 Å) and 2.8 Fe–Fe (2.74 Å) bonds per nm², for the two new faces together.", "The slab is bare and stoichiometric. A learned potential (PET-OMat) chose its cut and starting positions, from which r²SCAN relaxed it. A reconstruction may have been missed, and no other thickness was tried.", "The remaining notes are on the crystal's structure and ground state.", "r²SCAN puts the magnetic metals Cr, Fe and Co too low in energy beside many of their compounds, so one that has been made can seem unstable, most of all where that element is among its competing phases.", "r²SCAN can give a metal moments that are too large, or that the real one lacks, and can choose the wrong order."], "values": {"surface_energy_J_per_m2": 1.74, "work_function_eV": 4.1, "tensile_surface_stress_averaged_over_directions_N_per_m": 0.3, "outer_atoms_move_out_from_slab_middle_A": {"Al": -0.24}, "moment_within_spheres_of_topmost_atoms_μB": {"Fe": 2.79}, "their_moment_within_spheres_in_the_crystal_μB": {"Fe": 2.4}}, "structure": {"cell": {"a": 4.83, "b": 6.363, "c": 8.789, "alpha": 89.24, "beta": 73.76, "gamma": 83.15}, "sites": [["Fe", "1a", 0, 0, 0], ["Fe", "2i", 0.1058, 0.3411, 0.119], ["Fe", "2i", 0.2467, 0.5212, 0.5894], ["Fe", "2i", 0.4426, 0.8435, 0.4222], ["Al", "2i", 0.1187, 0.1875, 0.4759], ["Al", "2i", 0.1812, 0.295, 0.8249], ["Al", "2i", 0.2502, 0.8793, 0.7102], ["Al", "2i", 0.2882, 0.5462, 0.3013], ["Al", "2i", 0.3511, 0.9818, 0.1643], ["Al", "2i", 0.3445, 0.6609, 0.9653]], "relaxed_in": "r²SCAN", "starting_structure": "a calculated one from the Materials Project", "slab": {"atoms": 76, "thickness_A": 14.5, "surface_cell": {"a": 6.36, "b": 11.15, "gamma": 93.6}}}, "ground_state": {"method": "r²SCAN", "program": "dft", "energy_above_hull_meV_per_atom": 23, "magnetic_order": "antiferromagnetic"}, "notes_on_the_results": {"notes": ["The remaining notes are on the crystal's structure and ground state.", "Against the structure on which the magnetic orders were first compared, the lowest one's relaxation shifts atoms by up to 0.10 Å."]}, "run_times": {"this_property": ["The learned potential PET-OMat, first guess at the structure, which DFT may not use (38 atoms): 8 s on 4 vCPUs (AMD EPYC).", "The learned potential PET-OMat, screening and relaxations of candidate slabs, 4 runs: from 80 s (at most 96 atoms, 1 face) to 3.7 min (at most 179 atoms, 9 faces) on 16 vCPUs, summing to 8.4 min.", "r²SCAN relaxation in a fixed cell, 3 runs (76 atoms, spin-polarised, cell with vacuum, 6 steps): from 5.0 min (20 k-points) to 7.1 min (24 k-points) on 16 vCPUs (AMD EPYC), summing to 17 min.", "r²SCAN single point, 6 runs (spin-polarised): from 1.9 min (38 atoms, 432 k-points) to 8.1 min (76 atoms, 45 k-points, cell with vacuum) on 16 vCPUs (AMD EPYC), summing to 27 min.", "r²SCAN relaxation in a fixed cell, 2 runs (76 atoms, spin-polarised, cell with vacuum): 3.5 min (20 k-points, 6 steps) and 9.4 min (24 k-points, 9 steps) on 16 vCPUs (AMD EPYC).", "r²SCAN single point, 2 runs (76 atoms, spin-polarised, cell with vacuum): 5.1 min (42 k-points) and 6.5 min (54 k-points) on 16 vCPUs (AMD EPYC).", "Together these used 20 vCPU-hours.", "These runs were for 5 cuts of its faces together."]}}